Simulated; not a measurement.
{"material": "amorphous Hf₅₀Nb₃₇Ta₁₃ oxide", "nominal_atomic_percent": {"Hf": 15.38, "Nb": 11.38, "O": 69.23, "Ta": 4.0}, "how_its_cells_were_made": "The learned potential PET-MAD-S 1.6 cooled 6 melts of about 104 atoms (starting temperature 4200 to 4500 K) at 92 to 290 K/ps, with its pressure corrected to DFT's, to 45% of their starting temperature, and then to 300 K in a few ps. VASP, in r²SCAN+rVV10 without spin, then relaxed each glass's atoms and volume at 0 K. Springs kept the hot anions from pairing. So fast a quench leaves more disorder than a real glass has, and the composition may really crystallise or unmix.", "cell": "Number 3 of 6. One cell's values scatter about the glass's.", "atoms_in_the_cell": {"Hf": 16, "Nb": 12, "O": 72, "Ta": 4}, "structure": {"method": "A learned potential's quench, last relaxed in r²SCAN+rVV10 by our DFT code.", "cubic_cell_side_angstrom": 11.327, "positions_angstrom": {"Hf": [[9.53, 5.05, 5.88], [5.31, 9.91, 4.36], [0.91, 2.58, 2.94], [3.9, 6.49, 8.21], [9.13, 5.24, 9.52], [4.26, 4.48, 2.57], [7.12, 7.3, 7.62], [4.0, 0.61, 2.11], [7.57, 5.32, 2.48], [2.13, 9.88, 11.09], [7.06, 0.39, 1.33], [10.69, 8.14, 9.5], [4.72, 1.15, 10.31], [10.36, 10.94, 1.47], [11.22, 8.13, 4.07], [6.24, 5.1, 5.47]], "Nb": [[11.28, 2.06, 6.16], [5.59, 4.55, 10.74], [11.21, 5.85, 1.07], [8.5, 8.18, 1.35], [9.65, 10.2, 7.08], [2.3, 3.57, 10.94], [6.25, 10.87, 7.27], [6.09, 2.09, 4.34], [2.86, 7.79, 2.96], [5.85, 9.02, 10.3], [8.23, 8.22, 4.65], [0.75, 4.99, 7.85]], "O": [[7.19, 5.15, 10.03], [5.26, 9.55, 6.36], [8.3, 8.65, 6.65], [3.41, 0.17, 0.26], [9.07, 6.23, 1.36], [5.91, 5.21, 1.22], [7.35, 9.78, 4.33], [1.73, 8.96, 4.42], [4.1, 5.25, 9.81], [1.99, 10.93, 6.1], [2.28, 4.17, 3.05], [7.33, 1.49, 3.14], [6.21, 10.87, 10.87], [9.88, 3.68, 10.69], [4.07, 4.99, 4.78], [3.9, 3.77, 0.69], [1.25, 2.64, 0.77], [0.24, 6.7, 8.24], [4.09, 9.01, 10.64], [3.12, 2.28, 9.89], [4.39, 8.22, 3.87], [10.61, 1.52, 2.19], [0.15, 10.18, 2.98], [8.86, 1.09, 0.5], [8.18, 5.0, 4.38], [10.55, 6.25, 10.59], [2.6, 9.12, 1.68], [1.15, 8.4, 10.26], [8.05, 11.32, 6.94], [5.83, 2.85, 10.15], [0.23, 9.21, 7.67], [3.02, 8.19, 7.62], [5.6, 10.72, 2.44], [5.23, 0.56, 8.41], [10.08, 4.57, 7.91], [6.06, 4.26, 3.52], [0.39, 7.25, 2.19], [6.71, 9.55, 8.59], [1.5, 5.31, 0.55], [9.91, 6.91, 5.07], [3.55, 10.88, 3.91], [5.44, 1.54, 0.95], [9.85, 8.61, 0.15], [8.11, 3.57, 1.57], [0.82, 2.92, 7.5], [5.6, 7.44, 9.06], [2.58, 5.31, 7.0], [6.9, 8.14, 0.27], [8.74, 7.13, 8.9], [1.45, 4.5, 9.5], [10.21, 9.47, 5.33], [2.02, 0.93, 2.67], [7.33, 7.31, 2.92], [9.53, 9.74, 8.86], [5.33, 5.98, 7.06], [0.32, 5.12, 5.87], [10.66, 0.51, 7.05], [3.59, 6.34, 2.13], [2.39, 10.66, 9.12], [6.8, 7.17, 5.41], [0.34, 1.0, 4.52], [6.46, 3.15, 5.84], [4.46, 2.29, 3.33], [0.42, 10.84, 0.19], [5.74, 0.52, 5.34], [10.82, 4.13, 2.07], [1.69, 6.57, 4.23], [7.84, 5.45, 6.98], [9.48, 8.45, 3.05], [1.4, 3.07, 4.94], [8.36, 10.17, 1.63], [9.86, 3.04, 5.56]], "Ta": [[1.6, 10.91, 4.14], [9.63, 2.81, 0.97], [1.99, 9.75, 7.59], [2.15, 4.9, 4.98]]}}, "density": {"method": "The volume that VASP's r²SCAN+rVV10 gave after the learned potential's quench.", "known_error": "It was 4% from the measured density (root mean square) in 45 oxide glasses and dense films.", "g_per_cm3": 6.68}, "thermal_conductivity": {"method": "Calculated by the harmonic theory of Allen and Feldman, in r²SCAN+rVV10 without spin, by our plane-wave PAW DFT code. That relaxed the cell's atoms again at its volume, to 0.003 eV/Å, and found its force constants by perturbation theory, at 500 eV and Γ. They were interpolated to 4×4×4 wavevectors, with the long-ranged forces of the Born charges. A mode's diffusivity sums its couplings to the others by the heat flux, and we gave that sum's delta function a Gaussian's standard deviation of 1 meV, which is four spacings of the lower half of the modes. The modes have Bose–Einstein statistics, and the structure is frozen at every temperature. Anharmonicity, the long free paths of sound waves, any electrons' heat and a film's interfaces are left out.", "known_error": "It usually reads low, and it failed its check on films. For about 55 bulk oxide glasses at room temperature, it gave a median 0.8 of the measured value, and 0.65 to 1.1 for eight in ten. About a quarter of those were measured as diffusivities, which we multiplied by our own heat capacities. For 19 oxide and nitride films the median was 0.8 too, but that range was 0.5 to 1.6, and it predicted the changes between one laboratory's films no better than assuming none. In–Zn and In–Ga–Zn oxides read 0.45 to 0.75, and no oxide of Hf or Zr could be checked. Other temperatures are nearly unchecked, and the cold values can be much lower still, as Si₃N₄'s was at 100 K.", "cautions": ["Some of these results are doubtful; see the notes after them."], "at_300_k_w_per_m_k": 0.689, "along_x_y_and_z_at_300_k_w_per_m_k": [0.721, 0.648, 0.699], "by_temperature_w_per_m_k": {"100 K": 0.349, "150 K": 0.477, "200 K": 0.57, "250 K": 0.639, "300 K": 0.689, "400 K": 0.755, "500 K": 0.793, "600 K": 0.816}, "notes_on_the_results": {"cautions": ["In this cell, some interpolated modes away from Γ are imaginary, and are left out."]}}, "dielectric_response": {"method": "Perturbation theory in r²SCAN+rVV10 by our DFT code, on a shifted 2×2×2 mesh, with the ions' part from the harmonic modes at Γ. One soft mode can dominate that part in a cell.", "known_error": "These weren't themselves checked against measurements. In 356 oxide cells both constants were a median 2% above those of a method in VASP, whose static constant erred by about 25% against measured oxides. That one was 1.6 to 1.8 times too high for five of nine films with much La or Zr, and only 0.4 to 0.6 of the four highest measured constants, those of Nb₂O₅, SrTa₂O₆, LaLuO₃ and a bismuth borate.", "electronic_dielectric_constant": 4.21, "static_dielectric_constant": 17.3, "mean_born_charges_e": {"Hf": 5.31, "Nb": 5.77, "O": -2.45, "Ta": 5.55}}, "notes_on_the_results": {"remarks": ["1 of the 6 melts showed Bragg peaks at first, and ended amorphous only when cooled again, faster."]}, "run_times": ["r²SCAN+rVV10 relaxation, perturbation theory with a field and Allen–Feldman sums in our DFT code (104 atoms): 921 s on 16 vCPUs (AMD EPYC)."]}